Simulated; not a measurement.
{"formula": "CdCo(AsO4)(OH)", "space_group": "Pnma", "property": "phonon spectrum", "method": {"name": "harmonic phonons by finite displacements in r²SCAN+U", "program": "The DFT code for the forces and phonopy 4.13 for the interpolation, with our own scripts for the force constants and sums", "known_error": "In our tests of r²SCAN on magnetic insulators, mostly with a U, the highest optical frequency at Γ, without any longitudinal shift, was typically 1% from the measured one and at worst 35% (17 crystals), and the entropy, which lacks the spins' part, up to 22% too low (4)."}, "notes": ["The force constants are from frozen waves at 8 distinct wavevectors, on a superlattice that is at least 12 Å across.", "The LO–TO splitting is from Born charges and ε∞ found by perturbation theory with PBEsol+U, on the crystal as relaxed in PBEsol+U, with a U of 3.32 eV on Co, so the longitudinal modes and the highest frequency are less sure than the rest.", "The optical frequencies at Γ are without the shift of the longitudinal modes.", "The sums over the modes are given whether or not the crystal survives to each temperature, and leave out anharmonicity, thermal expansion and the spins' part.", "An instability between the calculated wavevectors could be missed, as could a weak one to a uniform strain.", "The Debye temperature is that of a Debye spectrum with the same mean frequency, and can lie far from the usual one, which rests on the sound waves.", "The dispersion's lines are in the reciprocal axes of the conventional cell, and run from Γ up to the wave that doubles the primitive cell. A point with * is interpolated, which is least sure for the lowest branches, and can make a real mode imaginary. At ζ = 0 the longitudinal modes have their shift for that direction. Only the lowest and the highest modes are listed, and … stands for the rest.", "Wavevectors q are in the reciprocal axes of the conventional cell.", "The remaining notes are on the crystal's structure and ground state.", "In our tests on oxides, the gap in r²SCAN with a U missed measured ones by 0.5 eV on average, and was about as often too wide as too narrow.", "r²SCAN+U can choose the wrong magnetic order, or give one to a crystal that really has none."], "structure": {"cell": {"a": 7.581, "b": 6.078, "c": 8.724}, "sites": [["Cd", "4c", 0.1335, 0.25, 0.3257], ["Co", "4a", 0, 0, 0], ["H", "4c", 0.2634, 0.25, 0.0359], ["As", "4c", 0.1301, 0.25, 0.6729], ["O", "4c", 0.1437, 0.25, 0.0781], ["O", "4c", 0.314, 0.25, 0.5582], ["O", "4c", 0.469, 0.25, 0.9607], ["O", "8d", 0.1217, 0.0163, 0.7797]], "relaxed_in": "r²SCAN+U (U = 2.3 eV on Co)", "starting_structure": "a calculated one from the Materials Project"}, "values": {"has_imaginary_modes": false, "highest_frequency_cm-1": 3453, "optical_frequencies_at_gamma_cm-1": [31, 38, 46, 47, 52, 62, 65, 70, 84, 84, 94, 96, 101, 120, 121, 123, 138, 139, 141, 144, 152, 154, 158, 165, 170, 171, 174, 174, 175, 177, 193, 194, 199, 208, 210, 232, 239, 244, 245, 264, 267, 271, 287, 297, 299, 317, 322, 326, 327, 334, 346, 348, 360, 378, 386, 390, 391, 403, 407, 418, 432, 434, 437, 439, 445, 449, 456, 457, 458, 466, 469, 473, 477, 484, 487, 524, 528, 751, 753, 759, 764, 768, 768, 772, 777, 780, 787, 789, 803, 819, 832, 836, 838, 944, 947, 960, 967, 981, 994, 994, 1004, 3408, 3409, 3410, 3417], "highest_longitudinal_frequency_at_gamma_cm-1": 3453, "frequencies_at_zone_boundary_cm-1": {"q = (1/2, 0, 1/2)": [31, 31, 45, 45, 66, 66, 70, 70, 70, 70, 89, 89, 98, 98, 98, 98, 114, 114, 128, 128, 131, 131, 140, 140, 151, 151, 162, 162, 174, 174, 182, 182, 188, 188, 188, 188, 215, 215, 218, 218, 248, 248, 269, 269, 278, 278, 299, 299, 319, 319, 337, 337, 350, 350, 372, 372, 385, 385, 388, 388, 400, 400, 418, 418, 434, 434, 440, 440, 459, 459, 463, 463, 464, 464, 482, 482, 487, 487, 531, 531, 763, 763, 766, 766, 766, 766, 770, 770, 789, 789, 803, 803, 822, 822, 849, 849, 947, 947, 962, 962, 991, 991, 998, 998, 3415, 3415, 3421, 3421], "q = (1/2, 0, 0)": [33, 33, 40, 40, 53, 53, 56, 56, 70, 70, 79, 79, 87, 87, 98, 98, 129, 129, 135, 135, 138, 138, 156, 156, 159, 159, 165, 165, 175, 175, 175, 175, 181, 181, 185, 185, 209, 209, 231, 231, 242, 242, 270, 270, 288, 288, 292, 292, 314, 314, 334, 334, 345, 345, 362, 362, 384, 384, 398, 398, 412, 412, 422, 422, 435, 435, 439, 439, 447, 447, 465, 465, 466, 466, 478, 478, 486, 486, 531, 531, 752, 752, 766, 766, 770, 770, 782, 782, 784, 784, 808, 808, 826, 826, 840, 840, 947, 947, 963, 963, 986, 986, 1001, 1001, 3411, 3411, 3432, 3432], "q = (0, 0, 1/2)": [35, 35, 37, 37, 38, 38, 65, 65, 77, 77, 82, 82, 92, 92, 103, 103, 116, 116, 126, 126, 132, 132, 142, 142, 148, 148, 158, 158, 169, 169, 174, 174, 184, 184, 204, 204, 218, 218, 225, 225, 257, 257, 271, 271, 279, 279, 307, 307, 315, 315, 325, 325, 342, 342, 368, 368, 383, 383, 395, 395, 399, 399, 423, 423, 432, 432, 436, 436, 457, 457, 468, 468, 471, 471, 486, 486, 489, 489, 526, 526, 761, 761, 765, 765, 766, 766, 771, 771, 787, 787, 798, 798, 822, 822, 859, 859, 946, 946, 963, 963, 988, 988, 1004, 1004, 3411, 3411, 3414, 3414], "q = (0, 1/2, 1/2)": [38, 38, 50, 50, 56, 56, 73, 73, 81, 81, 93, 93, 99, 99, 112, 112, 123, 123, 126, 126, 140, 140, 149, 149, 150, 150, 162, 162, 169, 169, 191, 191, 192, 192, 200, 200, 214, 214, 220, 220, 230, 230, 231, 231, 295, 295, 305, 305, 324, 324, 327, 327, 348, 348, 374, 374, 381, 381, 387, 387, 417, 417, 418, 418, 434, 434, 436, 436, 447, 447, 448, 448, 476, 476, 479, 479, 511, 511, 514, 514, 749, 749, 764, 764, 773, 773, 774, 774, 794, 794, 802, 802, 824, 824, 848, 848, 960, 960, 961, 961, 993, 993, 994, 994, 3409, 3409, 3411, 3411], "q = (0, 1/2, 0)": [40, 40, 50, 50, 55, 55, 70, 70, 72, 72, 77, 77, 101, 101, 103, 103, 118, 118, 120, 120, 137, 137, 153, 153, 164, 164, 170, 170, 176, 176, 194, 194, 200, 200, 204, 204, 207, 207, 215, 215, 232, 232, 242, 242, 295, 295, 306, 306, 322, 322, 323, 323, 339, 339, 370, 370, 376, 376, 391, 391, 418, 418, 419, 419, 435, 435, 444, 444, 447, 447, 452, 452, 470, 470, 476, 476, 511, 511, 514, 514, 753, 753, 756, 756, 775, 775, 776, 776, 799, 799, 808, 808, 828, 828, 834, 834, 960, 960, 964, 964, 992, 992, 993, 993, 3409, 3409, 3412, 3412], "q = (1/2, 1/2, 1/2)": [52, 52, 52, 52, 68, 68, 68, 68, 97, 97, 97, 97, 117, 117, 117, 117, 121, 121, 121, 121, 135, 135, 135, 135, 158, 158, 158, 158, 176, 176, 176, 176, 194, 194, 194, 194, 209, 209, 209, 209, 240, 240, 240, 240, 304, 304, 304, 304, 323, 323, 323, 323, 364, 364, 364, 364, 378, 378, 378, 378, 416, 416, 416, 416, 439, 439, 439, 439, 450, 450, 450, 450, 475, 475, 475, 475, 511, 511, 511, 511, 758, 758, 758, 758, 774, 774, 774, 774, 802, 802, 802, 802, 832, 832, 832, 832, 960, 960, 960, 960, 993, 993, 993, 993, 3414, 3414, 3414, 3414], "q = (1/2, 1/2, 0)": [54, 54, 54, 54, 64, 64, 64, 64, 77, 77, 77, 77, 102, 102, 102, 102, 124, 124, 124, 124, 148, 148, 148, 148, 172, 172, 172, 172, 177, 177, 177, 177, 189, 189, 189, 189, 212, 212, 212, 212, 242, 242, 242, 242, 304, 304, 304, 304, 321, 321, 321, 321, 359, 359, 359, 359, 377, 377, 377, 377, 424, 424, 424, 424, 438, 438, 438, 438, 449, 449, 449, 449, 473, 473, 473, 473, 511, 511, 511, 511, 756, 756, 756, 756, 776, 776, 776, 776, 807, 807, 807, 807, 828, 828, 828, 828, 961, 961, 961, 961, 992, 992, 992, 992, 3414, 3414, 3414, 3414]}, "dispersion_cm-1": {"(ζ, 0, 0)": {"ζ = 0": [0, 0, 0, 31, 38, 46, 47, 52, 62, 65, 84, 85, 85, 96, 101, 103, 120, "…", 1006, 3408, 3410, 3417, 3453], "ζ = 1/4*": [22, 30, 33, 39, 43, 49, 53, 54, 63, 70, 76, 82, 85, 94, 95, "…", 1004, 3410, 3410, 3421, 3446], "ζ = 1/2": [33, 33, 40, 40, 53, 53, 56, 56, 70, 70, 79, 79, 87, 87, 98, 98, 129, 129, 135, 135, 138, 138, 156, 156, 159, 159, 165, 165, 175, 175, 175, 175, "…", 963, 963, 986, 986, 1001, 1001, 3411, 3411, 3432, 3432]}, "(0, ζ, 0)": {"ζ = 0": [0, 0, 0, 31, 38, 46, 52, 62, 65, 70, 83, 84, 85, 95, 97, 101, 120, "…", 1004, 3408, 3409, 3410, 3417], "ζ = 1/4*": [28, 35, 36, 39, 53, 57, 59, 62, 67, 71, 81, 87, 93, 93, 95, "…", 1000, 3409, 3409, 3410, 3415], "ζ = 1/2": [40, 40, 50, 50, 55, 55, 71, 71, 72, 72, 77, 77, 101, 101, 103, 103, 118, 118, 120, 120, 137, 137, 153, 153, 164, 164, 170, 170, 176, 176, "…", 964, 964, 992, 992, 993, 993, 3409, 3409, 3412, 3412]}, "(0, 0, ζ)": {"ζ = 0": [0, 0, 0, 31, 38, 46, 47, 52, 62, 65, 70, 84, 85, 95, 96, 101, 120, "…", 1004, 3409, 3410, 3416, 3417], "ζ = 1/4*": [24, 24, 33, 37, 44, 50, 54, 57, 62, 65, 73, 87, 87, 93, 101, "…", 1005, 3409, 3411, 3414, 3416], "ζ = 1/2": [35, 35, 37, 37, 38, 38, 65, 65, 77, 77, 82, 82, 92, 92, 103, 103, 116, 116, 126, 126, 132, 132, 142, 142, 148, 148, 158, 158, 169, 169, "…", 963, 963, 988, 988, 1004, 1004, 3411, 3411, 3414, 3414]}}, "density_of_states": {"bin_width_cm-1": 200, "percent_of_modes": [33, 23, 19, 9, 13, 0, 0, 0, 0, 0, 0, 0, 0, 0, 0, 0, 0, 4]}, "mean_frequency_cm-1": 508, "mean_frequency_by_element_cm-1": {"Cd": 103, "Co": 216, "H": 1703, "As": 322, "O": 446}, "debye_temperature_of_the_mean_frequency_K": 975, "widest_gap_cm-1": 2402, "branch_groups": [{"branches": 80, "range_cm-1": [0, 531], "kinetic_energy_percent": {"O": 57, "Cd": 15, "Co": 15, "As": 12}}, {"branches": 16, "range_cm-1": [749, 865], "kinetic_energy_percent": {"O": 85, "As": 14}}, {"branches": 4, "range_cm-1": [944, 970], "kinetic_energy_percent": {"H": 93}}, {"branches": 4, "range_cm-1": [981, 1006], "kinetic_energy_percent": {"H": 92}}, {"branches": 4, "range_cm-1": [3408, 3453], "kinetic_energy_percent": {"H": 94}}], "zero_point_energy_meV_per_atom": 94.6, "vibrational_free_energy_meV_per_atom": {"50 K": 94, "100 K": 92, "200 K": 81, "298 K": 64, "600 K": -23, "1000 K": -190}, "vibrational_entropy_J_per_K_mol_atoms": {"50 K": 2.2, "100 K": 6.3, "200 K": 13.9, "298 K": 20.2, "600 K": 34.1, "1000 K": 45.6}, "isochoric_heat_capacity_J_per_K_mol_atoms": {"50 K": 3.8, "100 K": 8.2, "200 K": 14.0, "298 K": 17.4, "600 K": 21.7, "1000 K": 23.3}, "isochoric_specific_heat_at_298_K_J_per_g_K": 0.479, "mean_on_site_force_constant_N_per_m": {"Cd": 123, "Co": 209, "H": 253, "As": 742, "O": 274}, "rms_displacement_along_one_axis_at_298_K_Å": {"Cd": 0.132, "Co": 0.081, "H": 0.143, "As": 0.075, "O": 0.107}, "rms_displacement_along_one_axis_at_0_K_Å": {"Cd": 0.047, "Co": 0.042, "H": 0.124, "As": 0.036, "O": 0.061}, "rms_displacement_by_axis_at_298_K_Å": {"Cd": {"a": 0.119, "b": 0.178, "c": 0.077}, "Co": {"a": 0.084, "b": 0.075, "c": 0.084}, "H": {"a": 0.113, "b": 0.157, "c": 0.156}, "As": {"a": 0.077, "b": 0.078, "c": 0.069}, "O": {"a": 0.107, "b": 0.113, "c": 0.1}}}, "ground_state": {"method": "r²SCAN+U", "program": "dft", "energy_above_hull_meV_per_atom": 0, "magnetic_order": "antiferromagnetic"}, "notes_on_the_results": {"notes": ["The zone's boundary is listed only where a wave doubles the cell. The softest mode there has 89% of its kinetic energy on Cd, and moves the atoms mostly along b. Cd moves furthest.", "The forces are those of its calculated antiferromagnetic order at 0 K."]}, "run_times": {"this_property": ["r²SCAN+U single point, 145 runs (spin-polarised): from 27 s (36 atoms, 64 k-points) to 9.2 min (72 atoms, 32 k-points) on 16 vCPUs, summing to 7.3 h.", "PBEsol+U single point, 2 runs (36 atoms, 24 k-points, spin-polarised): 50 to 63 s each on 4 vCPUs (Intel Xeon).", "PBEsol+U single point (36 atoms, 120 k-points, spin-polarised): 27 s on 16 vCPUs (AMD EPYC).", "PBEsol+U search for the lowest filling of the orbitals (36 atoms, 8 k-points, spin-polarised, light settings): 4.3 min on 4 vCPUs (Intel Xeon).", "PBEsol+U relaxation (36 atoms, 24 k-points, spin-polarised, 6 steps): 22 s on 16 vCPUs (AMD EPYC).", "PBEsol+U single point with band energies, 2 runs (36 atoms, 120 k-points, spin-polarised): 25 s (bands at 21 k-points) and 71 s (bands at 67 k-points) on 16 vCPUs.", "PBEsol+U DFPT permittivity and Born charges with their ground state (36 atoms, 60 k-points, further k-points of its own for the field's response, spin-polarised): 8.9 min on 16 vCPUs (AMD EPYC).", "phonopy, phonon spectrum and thermal properties from given force constants (36 atoms): 16 s on 4 vCPUs (Intel Xeon).", "phonopy, phonon density of states from given force constants (36 atoms): 3 s on 4 vCPUs (Intel Xeon).", "phonopy, phonon dispersion from given force constants (36 atoms): 3 s on 4 vCPUs (AMD EPYC).", "Together these used 120 vCPU-hours."]}}